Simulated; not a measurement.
{"film": "amorphous In–Ga–Zn oxide (In:Ga:Zn = 1:4:1)", "defect": "one H in an oxygen vacancy", "series": "Single H atoms in oxygen vacancies in amorphous In–Ga–Zn oxide (In:Ga:Zn = 1:4:1), from site to site", "method": "Plane-wave PAW DFT in our DFT code, at the one k-point (¼, ¼, ¼) and at the film's own fixed lattice. r²SCAN found the structures, with the middle of a smooth cutoff at 330 eV in the searches and then at 540 eV. HSE06, DD-PBE0 and HISS are single points at those structures, at 510 eV. DD-PBE0 has 1/ε∞ = 0.294 of exact exchange, by the film's calculated ε∞, and HISS is a double range-separated hybrid. An even number of electrons was relaxed without spin, and then tested for a lower magnetic state in r²SCAN, but in the hybrids only at saddles with a narrow gap. \"HSE06, relaxed\" is no single point, but has each structure converged again in HSE06. At each charge DFT relaxed starting structures about the site, and for a full shell that stayed there a learned potential proposed more. The lowest form at the site was taken, which needn't be the lowest in the cell. Where hops were searched, it then settled, step by step, into any lower minimum that it reaches with its electrons kept, either over less than 0.2 eV or, if that minimum is no hop away, by a way no higher than its lowest hop. Values are for the settled form unless they say otherwise. Only forms with the H on metal were searched, and a hydroxyl beside trapped electrons may lie lower. Further electrons count as the defect's if a metal within 4.2 Å of the H has a good share of them, so their trap may be a new bond beside it. Some starts at −1 moved metals or an O by 1 to 3 Å to make room for one, and how fast such a form arises is unknown. The learned potential followed up only the first round of those starts, and only where that gave a new or lower form. A formation energy has the Fermi level at the conduction edge, counts O from ½O₂ and H from ½H₂ at rest, and has Kumagai and Oba's correction for a charge's images. A level (q/q′) is the Fermi level at which those charges tie. Levels are counted from the same method's conduction edge in the perfect cell, with its atoms at rest, so a negative one is in the gap and a positive one in the band. That edge is at Γ, from a 2×2×2 mesh. Electrons that spread over more than a quarter of the atoms are the band's, and give no value. Atoms' shares and charges, lengths and harmonic wavenumbers are r²SCAN's. A free energy adds the ideal gas and three modes for each atom that comes or goes, and no other change in the film's vibrations or edges. To see whether the glass itself had relaxed, each full shell's form was undone, with any missing O put back in the best of up to 25 holes. A form one hop away wasn't, and may include such a gain. It's the end of one of the lowest few hops, and others may end lower. In, Ga and Zn count as bonded to O within 2.65, 2.35 and 2.5 Å, and to H within 2.45, 2.2 and 2.25. A bond to O is broken or made if it passes that by 0.15 Å on both sides. Coordinates are in Å from the O, the vacant site, the H or the middle of two H.", "film's_making": "The film is modelled by 8 cubic, periodic and stoichiometric cells of 174 atoms, with no surface and no hydrogen of their own. A learned potential cooled each from a melt, at 10 K/ps from 1,900 to 700 K, at no pressure. r²SCAN relaxed the cells to zero pressure, though a cube keeps a shear stress of about 1 GPa, and aged them: it put a vacancy (neutral, and +2) or a proton at each O, or a hydride beside each metal atom, relaxed, undid that and relaxed again, and kept any form that was over 0.04 eV lower with no O–O or metal–metal bond. A wider search can still find lower ones. A sputtered or ALD film isn't made so, and its structure may differ.", "known_errors": "At 34 sites r²SCAN's search was repeated with twice the effort and another seed. Of their 60 forms, 49 kept their energy within 0.05 eV. Seven came out lower, by up to 0.4 eV (about 30% of r²SCAN's gap), and four higher, by up to 0.75. Forms in five compositions were relaxed again in cells eight times as large, in r²SCAN at the lower cutoff and with no new search. Some bare vacancies then gave their electrons to the band, and fell by 0.4 to 1.5 eV (30% of r²SCAN's gap or more), so the small cell can hold forms that a film wouldn't. They were all three neutral ones whose filled level lay within 0.3 eV of the conduction edge, three of 13 from there to 0.7, and seven of nine at +1 within 0.6, but none of 13 deeper forms. With electrons kept at the defect, 39 levels moved by 0.05 eV (root mean square; 4% of that gap), and 81 formation energies by 0.06, but 20 others, in which more than five atoms move over 0.5 Å, by 0.18 (15%). At the same structures, 16 r²SCAN levels differed in VASP by 0.04 eV, and 40 formation energies by 0.07 (root mean squares; 3 and 5% of the gap). From each method's conduction edge, 29 levels lay on average 0.57 eV higher in r²SCAN than in the RPA with G₀W₀'s edge, and 0.40 higher in HSE06 (19 and 14% of G₀W₀'s gap). DD-PBE0's and HISS's differed from the RPA's by 2 and 5% of it (root mean squares), though their gaps are 17% wider. Those tests were made before starts that rearrange the film were added at −1. With about twice the starts, that form's energy then stayed within 0.05 eV at 11 of 16 sites, fell at two, by up to 0.7 eV (about half of r²SCAN's gap), and rose at three, by up to 0.5. In cells eight times as large, 20 forms with two electrons trapped beside one H were relaxed again too. Five of the nine whose filled level lay over r²SCAN's conduction edge or within 0.3 eV of it gave them to the band, but none of 11 deeper ones. With their electrons kept, their levels moved by 0.05 eV (root mean square; 3% of r²SCAN's gap). ", "lab_check": "We found no measured thermodynamic level or formation energy of this defect in an amorphous film, so those and their trends with composition are unchecked. In crystalline ZnO, r²SCAN makes H on an O site a shallow donor, as is observed. Five of hydrogen's harmonic wavenumbers in crystalline ZnO and In₂O₃ were 5.3% from measured ones in r²SCAN (root mean square, with the stretches' anharmonicity taken out), which just misses our bar of 5%. This defect's two were 8% low and 5% high. HSE06's gap of amorphous InGaZnO₄ is 21% under measured ones, and DD-PBE0's and HISS's are 8 to 9% over.", "cell": {"atoms": "In12 Ga48 Zn12 O102", "side_Å": 12.95, "film's_density_g/cm³": 5.53}, "site": "cell 3, site 129 (InGa3), an O that was chosen at random, apart from its cell's others", "that_O_in_the_perfect_film": {"its_metals_(and_how_many_O_each_has)": "Ga at 1.82 Å (4 O), Ga at 2.03 Å (6 O), Ga at 2.18 Å (5 O), In at 2.34 Å (6 O)", "Bader_charge_e": -1.32, "electron's_potential_energy_over_the_mean_at_O_eV": -0.21, "atoms_within_3.5_Å_xyz": "O 0.00 0.00 0.00; Ga 0.95 -0.09 1.55; Ga -1.12 -1.48 -0.82; Ga -1.67 1.39 -0.11; In 1.26 0.21 -1.97; O -2.21 0.12 -1.34; O 1.99 1.77 -0.73; O -1.94 -1.81 0.84; O -0.27 -1.13 -2.56; O -0.67 2.65 -1.04; O -2.05 1.35 1.72; O 2.45 -1.39 -1.05; O 0.15 -3.05 -0.44; O 0.15 -1.15 2.90; O 2.80 0.09 1.50; O 0.91 1.37 2.72; Ga 0.86 3.10 -0.10"}, "cell's_gap_eV": {"r²SCAN": 1.98, "HSE06": 3.14, "DD-PBE0": 4.28, "HISS": 4.07, "HSE06, relaxed": 3.17}, "calculated_static_permittivity_in_the_correction": 11.9, "charges": [{"charge": "+1", "starting_structures": "24", "hydrogen_is": "H on metal", "hydrogen": [{"nearest_O_Å": 2.578, "its_metals": "Ga at 1.55 Å (3 O), Ga at 2.16 Å (5 O)", "Bader_charge_e": -0.42}], "from_the_chosen_site_Å": 0.5, "film's_change": {"furthest_move": "O by 0.35 Å"}, "atoms_within_3.5_Å_xyz": "H 0.00 0.00 0.00; Ga 0.78 0.20 1.33; Ga -1.33 -1.28 -1.13; O -2.06 -1.44 0.57; O -2.12 0.48 -1.49; O 1.59 1.88 -0.93; In 1.16 0.46 -2.44; O -0.02 -0.82 2.71; O 2.24 -1.08 -1.36; O -0.06 -2.76 -0.73; Ga -2.10 1.93 -0.39; O 2.62 0.40 1.26; O -0.42 -0.86 -2.79; O 0.69 1.71 2.42; O -2.30 1.70 1.42; Ga -1.33 -2.00 2.20; O -0.97 3.02 -1.37; Ga 0.60 3.39 -0.45", "H's_wavenumbers_cm⁻¹": [1920, 799, 559], "formation_energy_eV": {"r²SCAN": 3.55, "HSE06": 3.6, "DD-PBE0": 4.11, "HISS": 4.14, "HSE06, relaxed": 3.63}, "of_which_the_images'_correction_in_r²SCAN_eV": 0.11, "to_add_for_a_free_energy_eV": {"for its H, against 0.05 bar of H₂": {"100 °C": 0.32, "250 °C": 0.44}, "note": "Those two gases can't be in equilibrium together. In H₂, water sets a far lower potential for O, which wasn't calculated."}}, {"charge": "0", "starting_structures": "11, of which 4 gave electrons to the conduction band and 2 trapped their charge elsewhere in the film", "hydrogen_is": "H on metal", "hydrogen": [{"nearest_O_Å": 2.458, "its_metals": "Ga at 1.59 Å (3 O), Ga at 1.92 Å (5 O)", "Bader_charge_e": -0.46}], "trapped_electrons": {"of_the_highest_filled_level": "Ga with 3 O has 31% (and gains 0.50 e), Ga with 4 O has 12% (and gains 0.17 e)", "closest_of_those_metals": "Ga–Ga at 2.93 Å, against 3.13 in the perfect film"}, "from_the_chosen_site_Å": 0.96, "film's_change": {"furthest_move": "O by 1.73 Å", "move_over_0.5_Å": "5 O, 1 Ga and 1 In", "bonds_broken": "2 In–O, 2 Ga–O and 1 Zn–O", "bonds_made": "1 In–O, 4 Ga–O and 1 Zn–O"}, "trapped_electrons'_Kohn–Sham_level_eV": {"r²SCAN": -0.88, "HSE06": -1.54, "DD-PBE0": -2.58, "HISS": -2.21, "HSE06, relaxed": -1.48}, "formation_energy_eV": {"r²SCAN": 4.85, "HSE06": 5.04, "DD-PBE0": 5.21, "HISS": 5.77, "HSE06, relaxed": 5.03}}, {"charge": "−1", "starting_structures": "69, of which 34 gave electrons to the conduction band, 3 trapped their charge elsewhere in the film and 6 went to another place or bonding", "hydrogen_is": "H on metal", "hydrogen": [{"nearest_O_Å": 2.455, "its_metals": "Ga at 1.59 Å (3 O), Ga at 1.93 Å (5 O)", "Bader_charge_e": -0.46}], "trapped_electrons": {"of_the_highest_filled_level": "Ga with 3 O has 23% (and gains 0.68 e), Ga with 4 O has 17% (and gains 0.49 e)", "closest_of_those_metals": "Ga–Ga at 2.48 Å, against 3.13 in the perfect film"}, "from_the_chosen_site_Å": 0.98, "film's_change": {"furthest_move": "O by 1.96 Å", "move_over_0.5_Å": "5 O, 2 Ga and 1 In", "bonds_broken": "2 In–O, 2 Ga–O and 1 Zn–O", "bonds_made": "1 In–O, 5 Ga–O and 1 Zn–O"}, "atoms_within_3.5_Å_xyz": "H 0.00 0.00 0.00; Ga 0.32 0.86 1.29; Ga -1.49 -0.72 -1.00; O -0.25 -2.32 -0.77; O 2.06 -0.60 -1.44; O -2.33 -0.92 0.69; O -2.14 1.11 -1.29; In 0.95 0.98 -2.40; O 2.18 0.99 1.42; O -0.56 2.47 1.19; O -0.62 -0.34 -2.74; O -0.38 0.06 2.85; O 1.43 2.42 -0.96; Ga 1.50 -2.37 -1.37; Ga -1.59 -1.25 2.40; Ga -2.33 2.47 0.05", "H's_wavenumbers_cm⁻¹": [1856, 869, 669], "trapped_electrons'_Kohn–Sham_level_eV": {"r²SCAN": -0.91, "HSE06": -1.62, "DD-PBE0": -2.64, "HISS": -2.25, "HSE06, relaxed": -1.64}, "formation_energy_eV": {"r²SCAN": 4.41, "HSE06": 4.33, "DD-PBE0": 4.04, "HISS": 4.73, "HSE06, relaxed": 4.28}, "of_which_the_images'_correction_in_r²SCAN_eV": 0.13, "to_add_for_a_free_energy_eV": {"note": "Those two gases can't be in equilibrium together. In H₂, water sets a far lower potential for O, which wasn't calculated."}}], "level_(+1/−1)_from_the_conduction_edge_eV": {"r²SCAN": 0.43, "HSE06": 0.36, "DD-PBE0": -0.03, "HISS": 0.3, "HSE06, relaxed": 0.33}, "stable_charge_at_the_conduction_edge,_before_any_hop": {"r²SCAN": "+1", "HSE06": "+1", "DD-PBE0": "−1", "HISS": "+1", "HSE06, relaxed": "+1"}, "those_methods_agree_on_it": false, "formation_energy_of_this_site's_vacancy_with_no_H,_before_any_settling_elsewhere,_by_charge_eV": {"+2": {"r²SCAN": 4.39, "HSE06": 4.58, "DD-PBE0": 5.6, "HISS": 5.69, "HSE06, relaxed": 4.62}, "0": {"r²SCAN": 4.19, "HSE06": 3.96, "DD-PBE0": 4.05, "HISS": 4.37, "HSE06, relaxed": 3.96}}, "energy_of_filling_it_from_H₂,_for_each_H,_with_electrons_at_the_conduction_edge_eV": {"from charge 0 to +1": {"r²SCAN": -0.64, "HSE06": -0.36, "DD-PBE0": 0.06, "HISS": -0.22, "HSE06, relaxed": -0.33}, "from charge +2 to +1": {"r²SCAN": -0.84, "HSE06": -0.97, "DD-PBE0": -1.5, "HISS": -1.55, "HSE06, relaxed": -1.0}}, "note_on_the_runs": "A run of rough relaxations has up to four, with the time of all and the steps of the longest.", "run_times": ["rough r²SCAN relaxations of a search, in our DFT code, 46 runs (174 atoms): 87 to 2,907 s each on 4 vCPUs (AMD EPYC, Intel Xeon).", "relaxations with a learned potential, and not DFT, 2 runs (174 atoms): 7 s each on one shared H100.", "r²SCAN relaxation and single point, in our DFT code, 4 runs (174 atoms): 247 to 1,018 s each on 8 vCPUs (Intel Xeon).", "single points in HSE06, DD-PBE0, HISS, with the search for lower states, in our DFT code, 2 runs (174 atoms): 44 to 51 s each on one H100.", "HSE06 relaxation and single point, in our DFT code, 3 runs (174 atoms): 24 to 64 s each on one H100.", "r²SCAN force constants by finite differences, in our DFT code, 3 runs (174 atoms): 225 to 788 s each on 8 vCPUs (AMD EPYC, Intel Xeon).", "single points in HSE06, DD-PBE0, HISS, with the search for lower states, in our DFT code, 2 runs (174 atoms): 748 to 7,091 s each on 16 vCPUs (AMD EPYC, Intel Xeon).", "the molecule O₂ in each method, in our DFT code (2 atoms): 68 s on one H200.", "the molecule H₂ in each method, in our DFT code (2 atoms): 68 s on one H200.", "HSE06 relaxation and single point, in our DFT code (174 atoms): 477 s on 16 vCPUs (AMD EPYC).", "single points in r²SCAN, HSE06, DD-PBE0, HISS, with the search for lower states, in our DFT code (174 atoms): 3,505 s on 32 vCPUs (Intel Xeon).", "single points in HSE06, with the search for lower states, in our DFT code (174 atoms): 40 s on one H100."]}